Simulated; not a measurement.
{"molecule": "Sb(NH2)", "what": "The cross section and rate for the ionisation of amidoantimony by electrons, with its polarisability, in the gas", "formula": "H2NSb", "ligands": {"NH2": "amido"}, "about": "Each species is calculated as one molecule in vacuum, in its lowest form found. Molecules are chosen to fill series, and some have never been made.", "series": ["The ions of M(NH2), in the gas", "The ions of SbX, in the gas", "The ions of Sb(NH2)ₙ, in the gas"], "method": {"structure": "The lowest form found of the neutral, a triplet, from starts that the learned potential OrbMol-v2 proposed. It was relaxed in ωB97X-D3(BJ), in PySCF.", "cross_section": "The binary-encounter-Bethe (BEB) model of Kim and Rudd (Phys. Rev. A 50, 3954), a formula with no fitted constant, on the binding and kinetic energies of Hartree–Fock orbitals from PySCF 2.15.1. Those are in def2-TZVP. The level with the largest share (94%) of the orbital that ωB97X-D3(BJ)'s ion lacks is moved to ωB97M-V's vertical ionisation energy, as is any that lies above that, and the others keep Hartree–Fock's energies, which are often too deep. The rates depend strongly on those levels, so they're rougher than the peak. It's the total over all the ions that a collision gives, but leaves out excitation followed by autoionisation. Orbitals of like energies are listed together. Atoms beyond Ne have that basis uncontracted, and SBKJC core potentials, after Huo and Kim (Chem. Phys. Lett. 319, 576). Ionisation from those cores is left out.", "on_G₀W₀'s_levels": "The same sum, on ωB97X-D3(BJ)'s orbitals in that basis, with their binding energies from PySCF's G₀W₀ (density-fitted, by analytic continuation), and with no level moved. Each estimates a band of the photoelectron spectrum, without spin–orbit coupling, though beyond about 20 eV a real band often breaks up into satellites. Levels that DFT puts deeper than 40 eV only keep DFT's energies, and are marked so. A level's make-up is Löwdin's, in the free atoms' orbitals. Each spin has levels of its own, which only roughly stand for the ion's multiplets.", "dipole_and_polarisability": "ωB97M-V without its VV10 term, in PySCF, with all electrons in x2c-TZVPPall and diffuse functions. The polarisability is the electronic part alone, from the dipole in small static fields."}, "checks_against_measurements": ["On 13 measured peak cross sections of main-group molecules (etchants, CO2 and halides of Si, Ga, Ge and Sn), BEB on Hartree–Fock's levels is off by a mean of 1.54 Å² (20.6%), and it misses the limits that were set beforehand (20% in values, 50% in their differences, and 85% of those with the right sign). Its mean signed error is -9.8%, and its largest is 3.71 Å². Its differences between related molecules are 38% off, and 10 of the 11 that are clearly not zero have the right sign. On those 13, BEB on G₀W₀'s levels is off by 22.7%, and misses the limits too. On 7 more (alcohols, oxides of nitrogen and C2H2), which are too few to judge, the two are off by 12.5% and 20.6%, or 16.1% and 19.5% with a rough value for SiMe4.", "The rates, and the cross sections away from the peak, aren't checked.", "On 240 measured photoelectron bands up to 20 eV, of 50 small closed-shell molecules with no metal (matched in order), G₀W₀ is off by a mean of 0.24 eV (1.6%) and at most 1.0 eV, which passes the limit of 3% that was set beforehand. On 58 measured first bands of closed shells, many with heavy atoms, G₀W₀ is off by a mean of 0.15 eV (1.3%) and at most 0.5 eV, which passes the limit of 3% that was set beforehand. Radicals' aren't checked.", "On 16 measured polarisabilities (of hydrides, halides, three metallocenes and OsO4), ωB97M-V is off by a mean of 0.31 Å³ (3.6%), which passes the limit of 6% that was set beforehand, as do its trends. It had no case like this one, so this counts as unchecked."], "doubts": ["Some of these results are doubtful; see the notes after them."], "vertical_ionisation_energy_eV": {"ωB97M-V": 7.54, "PBE0-D3(BJ)": 7.59, "r²SCAN-D4": 7.6, "B2GP-PLYP-D3(BJ)": 7.48, "CCSD(T)": 7.5}, "Hartree–Fock_orbitals_[binding_eV,kinetic_eV,electrons]": [[8.0, 16.7, 1, "moved to the ionisation energy"], [8.7, 10.9, 1], [10.5, 31.1, 1], [11.8, 32.5, 1], [11.9, 26.0, 1], [13.4, 31.7, 1], [17.1, 22.5, 1], [17.5, 34.7, 2], [19.7, 14.9, 1], [30.4, 47.7, 2], [422.9, 601.9, 2]], "BEB_cross_section_Å²": {"8 eV": 0.0851, "10 eV": 0.676, "12 eV": 1.41, "15 eV": 2.64, "20 eV": 4.28, "30 eV": 6.3, "50 eV": 7.5, "70 eV": 7.46, "100 eV": 6.92, "200 eV": 5.15, "500 eV": 2.88, "1000 eV": 1.71}, "its_peak": {"eV": 58, "Å²": 7.55}, "BEB_rate_coefficient_for_Maxwellian_electrons_m³_per_s": {"kT = 2 eV": {"value": 7.5e-16, "with_the_methods'_highest_and_lowest_ionisation_energies": [7.3e-16, 7.7e-16]}, "kT = 3 eV": {"value": 4e-15, "with_the_methods'_highest_and_lowest_ionisation_energies": [4e-15, 4.1e-15]}, "kT = 5 eV": {"value": 1.8e-14, "with_the_methods'_highest_and_lowest_ionisation_energies": [1.8e-14, 1.9e-14]}, "kT = 10 eV": {"value": 7.1e-14, "with_the_methods'_highest_and_lowest_ionisation_energies": [7.1e-14, 7.1e-14]}}, "on_G₀W₀'s_levels": {"G₀W₀_levels_[binding_eV,kinetic_eV,electrons,make-up]": [[7.6, 18.4, 1, "80% Sb 5p"], [8.4, 11.1, 1, "97% Sb 5p"], [9.9, 34.4, 1, "79% N 2p"], [10.8, 33.4, 1, "73% N 2p, 22% Sb 5p"], [11.6, 27.0, 1, "36% N 2p, 30% Sb 5s"], [12.6, 31.1, 1, "48% N 2p, 23% Sb 5p"], [16.3, 19.4, 1, "55% Sb 5s, 40% N 2p"], [16.5, 35.4, 2, "65% N 2p, 32% H 1s"], [17.4, 15.3, 1, "70% Sb 5s, 26% N 2p"], [26.4, 48.4, 2, "62% N 2s, 28% H 1s"], [391.8, 601.4, 2, "100% N 1s", "DFT's"]], "BEB_cross_section_Å²": {"8 eV": 0.0691, "10 eV": 0.707, "12 eV": 1.55, "15 eV": 2.86, "20 eV": 4.67, "30 eV": 6.83, "50 eV": 8.07, "70 eV": 8.01, "100 eV": 7.41, "200 eV": 5.49, "500 eV": 3.07, "1000 eV": 1.82}, "its_peak": {"eV": 57, "Å²": 8.12}, "BEB_rate_coefficient_for_Maxwellian_electrons_m³_per_s": {"kT = 2 eV": 8e-16, "kT = 3 eV": 4.4e-15, "kT = 5 eV": 2e-14, "kT = 10 eV": 7.7e-14}, "agreement": "Its first level, at 7.60 eV, is 1% above ωB97M-V's vertical ionisation energy without its spin–orbit shift. Its peak is 7% above that on Hartree–Fock's levels, and its rate at kT = 3 eV is 8% above theirs."}, "in_ωB97M-V": {"dipole_moment_D": 1.01, "mean_polarisability_Å³": 8.21}, "atoms_in_ωB97X-D3(BJ)_Å": "Sb 0.000 0.000 0.000; N -0.385 0.337 -1.954; H -0.196 -0.423 -2.593; H -1.278 0.754 -2.175", "notes_on_the_results": {"doubts": ["The singlet of Sb(NH2) lies too close to its triplet to be sure of its spin."]}, "run_times": ["ωB97X-D3(BJ) relaxations of a neutral species, with its vibrations, and its single points in four functionals and with spin–orbit coupling, and its ions at that structure, its Hartree–Fock orbitals and its dipole in small fields, in PySCF (4 atoms): 138 s on 4 vCPUs (AMD EPYC).", "ωB97X-D3(BJ) single points of a neutral and its cation, with the neutral's Hartree–Fock orbitals and G0W0 levels, in PySCF (4 atoms): 19 s on 4 vCPUs (AMD EPYC)."]}